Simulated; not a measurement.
{"formula": "TaPtGa", "space_group": "F-43m", "property": "Seebeck coefficient against doping and temperature", "of": {"carriers": "holes"}, "method": {"name": "Boltzmann equation at a constant relaxation time, on HSE06's bands with spin–orbit coupling, as our own script fitted them to its levels and r²SCAN's", "program": "The DFT code and BoltzTraP2 26.3.1", "known_error": "In our only tests with gaps over 1 eV in r²SCAN, on three oxides and TiCoSb, whose gaps reach 2.2 eV, it fell short of all 14 measured coefficients, typically by a third."}, "notes": ["BoltzTraP2 interpolated the bands from 232 k-points that symmetry leaves distinct, and misses further points near the edges by about 3 meV.", "In an intermetallic compound of a transition metal, HSE06 can make the gap far too wide.", "Each mass is that of one parabolic band with as many holes and the same conductivity or Seebeck coefficient.", "While one sign of carrier conducts, the coefficient depends on how the relaxation time changes with energy, and not on its length. The second set of values has scattering in proportion to the density of states, which in doped crystals missed measurements by more, nearly always falling short, and sometimes had the wrong sign.", "Doping only moves the Fermi level in the static crystal's bands, which is crude at 10²¹ per cm³. Phonon drag and polarons are left out, and whether the crystal can be so doped or so heated isn't calculated.", "The remaining notes are on the crystal's structure and ground state.", "In an intermetallic compound, boride, carbide or silicide of a transition metal, the gap in r²SCAN can be too wide as well as too narrow.", "With spin–orbit coupling a gap in r²SCAN is usually too narrow, so it needn't be nearer the real one than the gap without."], "caution": "Some of these results are doubtful; see the notes after them.", "structure": {"cell": {"a": 6.018}, "sites": [["Ta", "4a", 0, 0, 0], ["Pt", "4c", 0.25, 0.25, 0.25], ["Ga", "4b", 0.5, 0.5, 0.5]], "relaxed_in": "r²SCAN", "starting_structure": "a calculated one from the Open Quantum Materials Database"}, "values": {"net_doping_per_cm3": [1e+18, 1e+19, 1e+20, 1e+21], "seebeck_coefficient_microvolt_per_K": {"300 K": [579, 382, 193, 63], "600 K": [678, 480, 286, 125], "900 K": [747, 550, 354, 178]}, "seebeck_coefficient_with_scattering_by_density_of_states_microvolt_per_K": {"300 K": [527, 330, 146, 4], "600 K": [610, 412, 218, 43], "900 K": [663, 468, 271, 87]}, "conductivity_over_relaxation_time_1e18_per_ohm_m_s": {"300 K": [0.06, 0.6, 5.9, 49], "600 K": [0.052, 0.52, 5.1, 41], "900 K": [0.04, 0.4, 3.9, 33]}, "undoped_seebeck_coefficient_microvolt_per_K": {"900 K": -95}, "undoped_seebeck_coefficient_with_scattering_by_density_of_states_microvolt_per_K": {"900 K": -598}, "undoped_conductivity_over_relaxation_time_1e18_per_ohm_m_s": {"900 K": 0.0016}, "undoped_carriers_of_each_sign_per_cm3": {"900 K": 1.7e+16}, "fermi_level_below_the_valence_band_top_eV": {"300 K": [-0.11, -0.05, 0.02, 0.16], "600 K": [-0.28, -0.16, -0.03, 0.13], "900 K": [-0.49, -0.31, -0.12, 0.08]}, "conductivity_mass_in_electron_masses": {"300 K": [0.47, 0.47, 0.48, 0.57], "600 K": [0.54, 0.55, 0.56, 0.68], "900 K": [0.7, 0.71, 0.72, 0.85]}, "seebeck_mass_in_electron_masses": {"300 K": [1.9, 1.9, 2.0, 2.1], "600 K": [2.1, 2.1, 2.1, 2.4], "900 K": [2.4, 2.4, 2.4, 2.6]}, "highest_power_factor_over_relaxation_time_1e10_W_per_m_K2_s": {"300 K": 24, "600 K": 65, "900 K": 110}, "doping_at_that_power_factor_per_cm3": {"300 K": 2e+20, "600 K": 8e+20, "900 K": 1e+21}, "seebeck_coefficient_at_that_power_factor_microvolt_per_K": {"300 K": 136, "600 K": 140, "900 K": 178}, "gap_of_these_bands_eV": 1.49}, "ground_state": {"method": "r²SCAN", "program": "dft", "energy_above_hull_meV_per_atom": 0, "magnetic_order": "none"}, "notes_on_the_results": {"notes": ["The bands are r²SCAN's, corrected by a fit to HSE06's own levels at 58 k-points. Near the edges the fit misses a point that is left out of it by about 2 meV, on average.", "The bands have a gap of 1.49 eV, against a gap of 1.09 eV in r²SCAN with spin–orbit coupling.", "Within 0.3 eV of their top, the valence bands have maxima at W (6 valleys, in one spin–orbit branch), at X (3 valleys, in one spin–orbit branch, 0.11 eV lower), at a point near k = (0.16, 0.16, 0.16) (8 valleys, in one spin–orbit branch, 0.19 eV lower), at X (3 valleys, 0.24 eV lower) and further off at other points. Here k is in the reciprocal axes of the conventional cell. Valleys with a barrier of under 15 meV between them count as one. Where the coupling parts the spins, a valley that is named for a point may lie beside it.", "The undoped values hang on the gap, and the coefficient above all on the assumption that electrons and holes have the same relaxation time. At 900 K they hold only for a perfect crystal, since a real one's defects can outnumber so few carriers. At 300 and 600 K the gap is too wide for the sums to give them.", "The highest power factor is sought among the dopings of 10¹⁷ to 10²¹ per cm³ that give the coefficient the carriers' own sign, and leave the Fermi level within 0.5 eV of the gap. At 900 K it is still rising at one of those limits."]}, "run_times": {"this_property": ["r²SCAN+SOC single point with band energies, 8 runs (3 atoms, 6×6×6 k-mesh): from 7 s (bands at 7 k-points) to 14 s (bands at 92 k-points) on 4 vCPUs (AMD EPYC), summing to 74 s.", "Gaussian-process model of a hybrid's correction to the bands, 3 runs: 2 s each on 4 vCPUs (AMD EPYC), summing to 6 s.", "HSE06+SOC single point with band energies, 2 runs (3 atoms, 5×5×5 k-mesh, light settings): 22 s (bands at 20 k-points) and 30 s (bands at 28 k-points) on 16 vCPUs (AMD EPYC).", "BoltzTraP2, band interpolation and Boltzmann transport (3 atoms, 10 bands, 232 irreducible k-points): 34 s on 4 vCPUs (AMD EPYC).", "BoltzTraP2, band interpolation and search for valleys (3 atoms, 10 bands, 232 irreducible k-points): 39 s on 4 vCPUs (AMD EPYC).", "Together these used 24 vCPU-minutes."]}}